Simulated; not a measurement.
{"material": "amorphous SiO₂/largely crystalline HfO₂ with an oxide layer of V", "family": "dipole layers between amorphous silica and largely crystalline hafnia", "design": {"dopant": "V", "codopant": null, "share": 50}, "added_cations_1e14_per_cm2": {"V": 7.26}, "method": "Learned potentials made this structure. NEP89 quenched the two films, and PET-MAD relaxed them, and then, with every mass set to 25 u, melted the middle of the stack at 5000 K, held it at 3200 K for 4.5 ps, cooled it to 1400 K in 9 ps and then to 100 K, and relaxed it. r²SCAN at 500 eV (PAW, Γ point, dipole correction) then relaxed it for up to 12 steps, towards 0.12 eV/Å. Atoms tagged 0 stayed where the potentials put them, and those tagged 2 moved as one body. The undoped stacks' and crystalline oxides' values were calculated beforehand in the DFT code, with the same PAW files. A threshold shift is the vacuum step of a blank, which is the same stack with a layer of HfO₂, less this stack's.", "check_against_measurements": "This method missed its check: for six elements, differences between mean shifts were 0.32 V off, where 0.25 was allowed and predicting no change gives 0.44. That supports a large change's direction, and not its size. The other quantities are unchecked. No measured shift was compared for V.", "limits": "There is no silicon channel, gate metal or fixed charge, and the layer was put at the interface by hand. The potentials have no explicit long-range electrostatics. PET-MAD's energies favour large dipoles more than r²SCAN's do, so it probably exaggerates differences between layers. The slab's free faces can set its gap. The melt's height is fixed by an assumed volume for each oxide, which the added thickness mostly repeats.", "note": "This is one small glass. Its step scatters from glass to glass by 0.6 to 1.2 V, depending on the layer, so only the mean of many is a prediction. A state's shares are as the DFT code divides it among the atoms, and another division would give other shares.", "zero_of_the_shifts": "The blank only adds HfO₂ to HfO₂, which should shift nothing, yet its vacuum step lies 0.26 ± 0.05 V from that of the stack with no layer, for an unknown cause. So the zero of these shifts is unsure by about that much, and those from the blank were mostly more negative than the measured ones.", "threshold_shift_of_all_cells_V": {"mean": -0.254, "standard_error": 0.067, "cells": 125, "mean_from_the_stack_with_no_layer": 0.003}, "r2SCAN": {"vacuum_step_hafnia_less_silica_eV": -1.124, "slab_gap_eV": 1.857, "highest_filled_state_shares": {"Si": 0.0, "O": 0.94, "Hf": 0.06, "V": 0.0}, "lowest_empty_state_shares": {"Si": 0.0, "O": 0.26, "Hf": 0.03, "V": 0.71}, "threshold_shift_V": -0.416, "largest_force_left_eV_per_angstrom": 0.095, "dopants": {"V": {"effective_coordination_number": 3.85, "oxygen_bond_angstrom": 1.722, "share_of_its_oxygens_on_Si": 0.07, "share_of_its_oxygens_on_Hf": 0.79}}, "Si_O_Si_bridges": 46, "oxygens_on_one_Si": 4, "O_O_bonds": 0}, "structure_from_the_learned_potentials": {"cell_angstrom": [10.5, 10.5, 31.0], "elements": "Si O Si O O O O Si Si Si O Si Si O O O O O Si O O O Si Si O O Si O O Si Si O Si O O O O O Si O O Si O O O O O Si Si O O O O Si Si O O O O O O Si Si O O O O Si O Si O O O Hf Hf O Hf Hf O Hf Hf O O O O O O O O O Hf Hf Hf O O O O O O O Hf Hf Hf Hf O O O O Hf O O O Hf O O Hf O O O O O Hf O O O O O Hf O O O O Hf O Hf Hf Hf Hf O O O O O Hf O V O O O O O O O V O O V V O O O V V O V O O O O O V O", "tags": "1111100100001101100111010101011000010011100001010010110000011100101110112221112112112111112221111212111212121111121222121121221211121111121112211111111111111111111111111111", "positions_angstrom": [[6.322, 6.872, 9.981], [0.648, 0.948, 12.576], [1.828, 4.396, 11.016], [3.308, 1.089, 12.392], [7.261, 0.349, 10.223], [4.228, 0.771, 6.388], [3.615, 0.023, 8.743], [10.198, 6.366, 10.484], [8.544, 1.323, 6.504], [1.654, 8.799, 7.008], [7.317, 7.693, 6.485], [6.32, 3.353, 6.54], [7.939, 5.544, 11.969], [7.352, 3.025, 10.392], [10.498, 6.438, 8.929], [6.515, 5.973, 11.336], [8.896, 5.445, 10.669], [3.289, 8.769, 6.839], [4.272, 9.977, 7.358], [6.646, 8.39, 10.339], [1.794, 3.278, 12.161], [8.434, 6.713, 12.978], [1.027, 1.058, 6.219], [5.929, 2.962, 9.625], [3.034, 5.487, 8.405], [4.998, 2.031, 10.595], [7.544, 6.204, 7.128], [9.854, 7.829, 11.088], [8.376, 9.32, 8.368], [4.867, 1.282, 12.054], [8.336, 2.769, 11.657], [3.107, 3.1, 7.514], [0.102, 6.146, 7.35], [7.594, 2.522, 5.955], [7.888, 10.376, 6.088], [9.808, 2.527, 10.983], [9.104, 5.886, 6.821], [1.35, 9.315, 8.55], [1.984, 1.845, 12.882], [9.784, 0.024, 10.288], [0.852, 5.64, 11.341], [2.081, 4.222, 8.049], [1.308, 1.248, 7.825], [0.946, 4.78, 7.042], [2.177, 1.953, 5.441], [1.109, 6.193, 18.656], [8.712, 1.345, 8.148], [6.806, 9.682, 11.267], [7.343, 9.203, 7.088], [6.665, 4.953, 6.548], [8.147, 1.562, 12.727], [1.139, 9.95, 5.961], [5.491, 10.268, 11.967], [4.05, 5.463, 9.652], [8.544, 0.18, 9.272], [5.803, 9.532, 7.48], [6.145, 2.661, 8.018], [0.892, 7.412, 6.7], [7.179, 6.339, 8.707], [8.07, 4.076, 12.634], [1.492, 3.793, 9.523], [0.167, 1.139, 11.043], [2.012, 0.276, 8.936], [4.918, 3.121, 5.703], [3.299, 5.061, 11.016], [10.025, 1.533, 5.859], [1.617, 0.996, 10.3], [9.082, 8.134, 12.489], [5.24, 4.404, 9.486], [3.613, 2.255, 6.214], [4.74, 6.909, 9.665], [7.931, 9.264, 12.359], [1.985, 9.69, 23.71], [8.991, 8.019, 24.84], [0.252, 5.582, 23.232], [2.025, 2.07, 14.47], [9.033, 2.716, 22.661], [7.654, 0.335, 20.49], [9.0, 4.593, 23.737], [5.223, 0.134, 17.222], [0.161, 1.207, 20.184], [7.241, 6.774, 24.968], [9.436, 10.184, 20.71], [7.168, 1.092, 22.395], [5.489, 1.627, 24.414], [6.889, 0.153, 18.509], [0.102, 3.015, 19.12], [5.757, 2.444, 20.535], [4.851, 4.3, 15.746], [1.456, 10.16, 19.33], [3.732, 0.291, 24.247], [7.233, 0.291, 24.259], [5.488, 8.027, 24.834], [7.234, 8.833, 21.064], [3.808, 3.704, 22.022], [9.95, 7.198, 15.779], [0.964, 1.858, 16.91], [3.743, 9.213, 25.55], [10.016, 8.142, 19.38], [8.991, 1.623, 24.43], [1.0, 6.085, 16.579], [3.795, 2.933, 19.825], [3.332, 6.121, 19.405], [3.751, 5.586, 23.23], [7.675, 3.494, 18.144], [1.99, 1.627, 24.412], [6.959, 6.149, 21.213], [1.98, 7.12, 23.033], [6.973, 4.152, 19.997], [3.805, 1.332, 22.517], [5.691, 2.311, 17.063], [2.383, 4.506, 20.077], [2.068, 2.647, 22.633], [5.502, 4.599, 23.727], [1.743, 7.375, 14.863], [0.23, 0.289, 24.257], [5.482, 7.119, 23.028], [3.741, 6.772, 24.971], [1.241, 8.261, 17.191], [0.237, 9.209, 25.559], [5.939, 8.587, 16.926], [9.632, 2.888, 17.353], [7.23, 9.212, 25.559], [3.225, 3.304, 17.828], [2.0, 4.597, 23.729], [0.242, 6.768, 24.977], [7.276, 3.753, 22.107], [7.256, 5.583, 23.23], [0.246, 3.788, 21.953], [8.809, 5.239, 19.882], [2.451, 7.94, 19.837], [5.49, 9.692, 23.698], [7.178, 1.768, 14.442], [4.34, 9.498, 20.822], [0.326, 4.821, 19.971], [8.752, 7.217, 20.739], [5.474, 2.643, 22.656], [1.987, 8.022, 24.839], [10.175, 8.665, 13.533], [0.068, 6.329, 21.321], [0.239, 1.331, 22.4], [8.994, 7.116, 23.032], [8.985, 9.686, 23.713], [5.467, 7.824, 21.146], [1.999, 4.554, 15.591], [0.449, 8.362, 15.068], [3.859, 9.248, 18.152], [3.989, 6.342, 21.314], [5.556, 2.01, 13.33], [8.915, 9.385, 16.688], [8.749, 2.164, 20.685], [5.056, 4.592, 19.403], [9.336, 0.931, 18.367], [1.062, 8.361, 18.853], [3.249, 5.998, 17.283], [7.327, 3.593, 15.37], [1.872, 0.985, 15.824], [3.37, 4.421, 16.559], [5.158, 7.234, 19.183], [3.482, 0.576, 16.25], [7.713, 7.496, 18.798], [8.27, 0.251, 17.118], [6.378, 3.816, 16.734], [4.081, 0.996, 18.998], [6.369, 7.251, 17.874], [0.981, 10.121, 15.367], [2.081, 1.96, 20.647], [6.452, 5.659, 17.193], [10.15, 4.677, 16.862], [8.805, 1.572, 15.944], [3.339, 9.996, 19.512], [6.665, 0.316, 15.766]]}, "structure_after_r2SCAN": {"cell_angstrom": [10.5, 10.5, 31.0], "elements": "Si O Si O O O O Si Si Si O Si Si O O O O O Si O O O Si Si O O Si O O Si Si O Si O O O O O Si O O Si O O O O O Si Si O O O O Si Si O O O O O O Si Si O O O O Si O Si O O O Hf Hf O Hf Hf O Hf Hf O O O O O O O O O Hf Hf Hf O O O O O O O Hf Hf Hf Hf O O O O Hf O O O Hf O O Hf O O O O O Hf O O O O O Hf O O O O Hf O Hf Hf Hf Hf O O O O O Hf O V O O O O O O O V O O V V O O O V V O V O O O O O V O", "tags": "1111100100001101100111010101011000010011100001010010110000011100101110112221112112112111112221111212111212121111121222121121221211121111121112211111111111111111111111111111", "positions_angstrom": [[6.32, 6.91, 9.97], [0.657, 0.994, 12.58], [1.834, 4.447, 10.994], [3.297, 1.175, 12.447], [7.254, 0.382, 10.21], [4.228, 0.771, 6.388], [3.615, 0.023, 8.743], [10.213, 6.424, 10.489], [8.544, 1.323, 6.504], [1.654, 8.799, 7.008], [7.317, 7.693, 6.485], [6.32, 3.353, 6.54], [7.948, 5.615, 11.99], [7.333, 3.052, 10.435], [10.498, 6.438, 8.929], [6.534, 6.045, 11.343], [8.918, 5.501, 10.705], [3.289, 8.769, 6.839], [4.272, 9.977, 7.358], [6.596, 8.444, 10.312], [1.755, 3.337, 12.137], [8.457, 6.78, 12.999], [1.027, 1.058, 6.219], [5.933, 2.983, 9.625], [3.034, 5.487, 8.405], [4.971, 2.074, 10.587], [7.544, 6.204, 7.128], [9.878, 7.883, 11.116], [8.376, 9.32, 8.368], [4.847, 1.359, 12.062], [8.325, 2.811, 11.698], [3.107, 3.1, 7.514], [0.102, 6.146, 7.35], [7.594, 2.522, 5.955], [7.888, 10.376, 6.088], [9.784, 2.541, 11.009], [9.104, 5.886, 6.821], [1.35, 9.315, 8.55], [1.958, 1.93, 12.887], [9.775, 0.044, 10.302], [0.893, 5.714, 11.322], [2.081, 4.222, 8.049], [1.308, 1.248, 7.825], [0.946, 4.78, 7.042], [2.177, 1.953, 5.441], [0.96, 6.57, 18.779], [8.712, 1.345, 8.148], [6.768, 9.727, 11.253], [7.343, 9.203, 7.088], [6.665, 4.953, 6.548], [8.13, 1.658, 12.828], [1.139, 9.95, 5.961], [5.473, 10.347, 11.97], [4.068, 5.475, 9.635], [8.544, 0.18, 9.272], [5.803, 9.532, 7.48], [6.145, 2.661, 8.018], [0.892, 7.412, 6.7], [7.179, 6.339, 8.707], [8.064, 4.142, 12.651], [1.486, 3.811, 9.521], [0.164, 1.163, 11.046], [2.012, 0.276, 8.936], [4.918, 3.121, 5.703], [3.326, 5.061, 10.999], [10.025, 1.533, 5.859], [1.608, 1.005, 10.296], [9.074, 8.21, 12.497], [5.271, 4.435, 9.469], [3.613, 2.255, 6.214], [4.739, 6.926, 9.65], [7.897, 9.301, 12.33], [1.777, 10.003, 23.787], [8.783, 8.332, 24.917], [0.044, 5.895, 23.308], [1.962, 2.266, 14.462], [8.822, 3.024, 22.732], [7.426, 0.649, 20.574], [8.793, 4.905, 23.814], [5.134, 0.413, 17.25], [-0.01, 1.498, 20.262], [7.034, 7.086, 25.045], [9.218, 10.534, 20.778], [6.981, 1.417, 22.488], [5.281, 1.939, 24.491], [6.764, 0.469, 18.541], [-0.09, 3.291, 19.226], [5.57, 2.701, 20.624], [4.742, 4.643, 15.792], [1.314, 10.473, 19.406], [3.524, 0.604, 24.324], [7.025, 0.603, 24.335], [5.281, 8.34, 24.91], [7.049, 9.146, 21.144], [3.602, 4.014, 22.096], [9.827, 7.446, 15.845], [0.855, 2.196, 16.93], [3.536, 9.526, 25.627], [9.874, 8.485, 19.533], [8.784, 1.935, 24.507], [0.876, 6.395, 16.703], [3.623, 3.22, 19.909], [3.191, 6.417, 19.494], [3.544, 5.898, 23.307], [7.535, 3.75, 18.185], [1.783, 1.939, 24.489], [6.774, 6.464, 21.298], [1.772, 7.433, 23.11], [6.836, 4.409, 20.063], [3.6, 1.644, 22.604], [5.591, 2.593, 17.012], [2.2, 4.798, 20.107], [1.863, 2.961, 22.714], [5.294, 4.912, 23.804], [1.651, 7.675, 14.996], [0.023, 0.601, 24.334], [5.274, 7.432, 23.104], [3.533, 7.084, 25.048], [1.038, 8.6, 17.277], [0.029, 9.521, 25.635], [5.827, 8.855, 16.967], [9.522, 3.169, 17.432], [7.023, 9.524, 25.636], [3.142, 3.62, 17.885], [1.793, 4.909, 23.806], [0.034, 7.081, 25.054], [7.068, 4.069, 22.19], [7.049, 5.896, 23.307], [0.044, 4.099, 22.016], [8.625, 5.551, 19.941], [2.373, 8.297, 19.845], [5.283, 10.004, 23.775], [7.111, 2.025, 14.496], [4.216, 9.833, 20.877], [0.146, 5.129, 20.03], [8.566, 7.525, 20.818], [5.267, 2.958, 22.744], [1.78, 8.335, 24.916], [10.114, 8.828, 13.556], [-0.124, 6.618, 21.393], [0.028, 1.647, 22.477], [8.786, 7.428, 23.109], [8.777, 9.999, 23.79], [5.291, 8.128, 21.227], [1.861, 4.861, 15.687], [0.324, 8.625, 15.141], [3.768, 9.556, 18.19], [3.789, 6.656, 21.391], [5.531, 2.145, 13.309], [8.837, 9.67, 16.699], [8.503, 2.497, 20.734], [4.911, 4.881, 19.523], [9.24, 1.186, 18.4], [0.907, 8.674, 18.946], [3.108, 6.306, 17.37], [7.243, 3.901, 15.393], [1.755, 1.265, 15.869], [3.261, 4.738, 16.616], [5.018, 7.533, 19.254], [3.352, 0.864, 16.317], [7.568, 7.837, 18.876], [8.181, 0.53, 17.146], [6.282, 4.112, 16.753], [3.912, 1.308, 19.046], [6.234, 7.544, 17.949], [0.859, 10.396, 15.421], [1.9, 2.262, 20.733], [6.35, 5.934, 17.29], [10.053, 4.987, 17.083], [8.703, 1.862, 15.994], [3.206, 10.287, 19.55], [6.579, 0.56, 15.796]]}, "run_times": ["melt and quench of 2 cells with the learned potential PET-MAD, 64 runs (172 atoms): 2,081 to 5,936 s each on 4 vCPUs (AMD EPYC, Intel Xeon).", "r²SCAN relaxation, 128 runs (172 atoms): 104 to 733 s each on 16 vCPUs (AMD EPYC, Intel Xeon).", "HSE06 single point, 4 runs (172 atoms): 557 to 805 s each on 16 vCPUs (AMD EPYC)."]}